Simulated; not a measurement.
{"formula": "LaIrAs", "space_group": "I4_1md", "property": "orbital make-up of the electronic states", "method": {"name": "r²SCAN, with Löwdin's projections of the states", "program": "our DFT code", "known_error": "In our tests on 61 crystals, our DFT code and VASP agreed within 0.05 eV on a centre and 1 point on a share nine times in ten, but another choice of orbitals often changes a share by 10 to 60% of itself, and typically moves a centre by 0.1 eV, or by 0.3 for an early metal's d and 0.7 for a metal's p."}, "notes": ["Our DFT code projects the states on free atoms' orbitals, made orthogonal by Löwdin's method, and our own script averages over energy, so counts and shares are approximate.", "A shell's centre is the mean energy of the middle 80% of its filled states, over all its element's atoms, and its marks are the means around their 10% and 90% points. Its count includes its share of the bonds, so a formally empty shell has one too.", "Energies are from the Fermi level, and states are counted down to −12 eV, or −17 for La 5d, As 4s and As 4p. A shell may have gaps between its marks, so its centre is a mean and needn't be a level. Weight in a distant band can pull a mark far out, and the centre too.", "Densities of states are of both spins, and are converged to about 5%, except beside narrow peaks and in dips. Those at the Fermi level are averaged over about 0.1 eV, so beside a steep edge they take in its tail.", "The rest of the states lies in shells that aren't named, such as most elements' outer s, or in no orbital, as between the atoms. Most metals' empty p shells aren't projected on, so their neighbours' counts and shares take in part of that weight.", "The d shell of La is wide enough to take in part of the neighbours' states, so its weight in the filled states and at the Fermi level can be too high.", "The f shell of La is empty in the free atom, so its count is mixed in from other states, and its weight in the filled states and at the Fermi level depends much on the projection.", "These states are calculated without spin–orbit coupling, which would split Ir 5d."], "values": {"filled_shells": {"La 5d": {"electrons_per_atom": 2.0, "centre_eV": -2.8, "lower_mark_eV": null, "upper_mark_eV": -0.5}, "La 4f": {"electrons_per_atom": 0.2, "centre_eV": -1.77, "lower_mark_eV": -4.6, "upper_mark_eV": -0.2}, "Ir 5d": {"electrons_per_atom": 8.1, "centre_eV": -2.5, "lower_mark_eV": -4.7, "upper_mark_eV": -0.9}, "As 4s": {"electrons_per_atom": 1.5, "centre_eV": -11.6, "lower_mark_eV": -11.9, "upper_mark_eV": -8.1}, "As 4p": {"electrons_per_atom": 3.6, "centre_eV": -3.82, "lower_mark_eV": -5.7, "upper_mark_eV": -0.8}}, "states_at_the_fermi_level_per_eV_per_atom": 0.52, "mean_states_per_eV_per_atom_in_ranges_from_the_fermi_level": {"−1.5 to 0 eV": 0.69, "−0.3 to 0 eV": 0.67, "0 to 0.3 eV": 0.44, "0 to 1.5 eV": 0.54}, "shares_at_the_fermi_level_percent": {"Ir 5d": 36, "La 5d": 26, "As 4p": 24, "La 4f": 5, "As 4s": 1, "the rest": 7}, "states_at_the_fermi_level_per_eV_per_atom_of_its_element": {"La 5d": 0.41, "La 4f": 0.075, "Ir 5d": 0.56, "As 4s": 0.022, "As 4p": 0.37}}, "structure": {"cell": {"a": 4.225, "c": 14.901}, "sites": [["La", "4a", 0, 0, 0], ["Ir", "4a", 0, 0, 0.4135], ["As", "4a", 0, 0, 0.5792]], "relaxed_in": "r²SCAN", "starting_structure": "a calculated one from the Materials Project"}, "ground_state": {"method": "r²SCAN", "program": "our DFT code", "energy_above_hull_meV_per_atom": 56, "magnetic_order": "none"}, "notes_on_the_results": {"notes": ["Part of La 5d lies far down, among the s bands, which pull its lower mark down to −8.2 eV, so that isn't given as a value.", "Within 1.5 eV of the Fermi level the density of states, per eV and atom and averaged over about 0.1 eV, is highest (0.93) at −0.95 eV. Within 1.5 eV of the Fermi level it is lowest (0.42) at +0.90 eV."]}, "run_times": {"this_property": ["Our DFT code, r²SCAN single point with density of states (6 atoms, 9×9×9 k-mesh, 16×16×16 k-mesh for the density of states): 25 s on 16 vCPUs (AMD EPYC)."]}}